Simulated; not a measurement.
{"material": "amorphous As₂₉S₇₁", "family": "infrared chalcogenide glasses", "design": {"base": "S", "second": "As", "second_percent": 29, "third": null, "third_percent": 0, "fourth": null, "fourth_percent": 0}, "nominal_atomic_percent": {"As": 29.0, "S": 71.0}, "method": "One cell of this glass, which learned potentials quenched from the melt and DFT then relaxed. One cell's values scatter about the glass's. The melts were cooled under a load, which was chosen to bring six trial glasses near their measured densities. So fast a quench leaves more disorder than a real glass has, and the composition may really crystallise or unmix. VASP then calculated the cells in r²SCAN+rVV10 at one k-point, without spin. A learned potential proposes how the ions follow a strain or a field, and directions in which it slides are pinned. That can leave one cell's modulus a fifth too high. The moduli are Voigt's averages, an upper bound. Neighbours are counted within 0.4 Å of the sum of their covalent radii but not across four-membered rings, and their means are over the atoms. The mean bond length averages each kind of bond's median. The formation energy is from the elements' crystals and molecules, with no correction. The electrons' responses are plain r²SCAN's. The spectrum is of independent electrons on a finer mesh, with the empty bands raised by HSE06's shift. Tauc's line is fitted where α is 100,000 to 400,000 per cm. The index is at 1550 nm, from that spectrum alone. The index leaves out the defects' absorption, below the Tauc gap or under 0.25 eV in r²SCAN. A nearly gapless cell's index can be a fifth from the others'.", "check_against_measurements": {"summary": "Against measurements on chalcogenide films and glasses, this method's mean error, and its root-mean-square error in a change, were: density 3% low and 4% (32 cases, and 1 with no value); Young's modulus 14% low and 20% (32 cases); index 7% high and 11% (18 cases); dielectric constant κ 4% high and 24% (8 cases, and 2 with no value); Tauc gap 22% low and 29% (27 cases). Over amorphous materials of all sorts, they were 1% high and 2% for 50 bond lengths, and 1% high and 13% for 53 coordination numbers. Between like materials the Tauc gap did no better than predicting no change. There were too few cases to judge dielectric constant κ. No formation energy or thermal conductivity was compared.", "properties": {"density": {"bar": "met", "least_change_taken_as_resolved": "10%"}, "Young's modulus": {"bar": "missed, with an error in a change of 20%, against a bar of 13% and 44% for predicting no change", "least_change_taken_as_resolved": "22%"}, "refractive index": {"bar": "missed, with an error in a change of 11%, against a bar of 3.5% and 22% for predicting no change", "least_change_taken_as_resolved": "13%"}, "mean bond length": {"bar": "missed, with an error in a change of 2.7% among films, against a bar of 2% and 22% for predicting no change", "least_change_taken_as_resolved": "4%"}, "mean coordination number": {"bar": "missed, with an error in a change of 13% (15% among films), against a bar of 10% and 69% for predicting no change", "least_change_taken_as_resolved": "17%"}}, "failed": {"Tauc gap, between like materials": "an error in a change of 29%, against a bar of 9% and 24% for predicting no change"}}, "atoms_in_the_cell": {"As": 30, "S": 73}, "density_g_per_cm3": 2.798, "youngs_modulus_gpa": 10.988, "mean_coordination": 2.272, "mean_bond_length_angstrom": 2.236, "formation_energy_ev_per_atom": -0.009, "bulk_modulus_gpa": 10.38, "shear_modulus_gpa": 4.151, "failures": [], "structure_from_the_learned_potential": {"cubic_cell_side_angstrom": 13.76, "positions_angstrom": {"As": [[1.867, 2.331, 11.781], [12.044, 7.447, 5.065], [1.732, 11.543, 2.874], [6.176, 0.712, 11.072], [1.763, 11.809, 5.96], [5.586, 3.706, 5.368], [9.742, 7.82, 0.351], [8.222, 10.453, 2.008], [4.711, 12.618, 13.721], [2.731, 10.147, 11.898], [1.449, 13.084, 10.338], [5.197, 9.234, 4.386], [11.76, 1.462, 2.768], [3.197, 2.52, 6.907], [6.893, 3.705, 0.509], [2.682, 1.194, 2.674], [0.443, 5.539, 7.127], [11.871, 4.452, 0.32], [3.284, 6.803, 5.077], [9.551, 4.708, 11.402], [13.06, 10.579, 11.087], [4.213, 9.88, 8.249], [9.26, 3.712, 3.198], [6.747, 8.121, 10.15], [9.928, 12.018, 6.888], [4.642, 5.454, 10.989], [7.519, 0.489, 0.699], [0.756, 5.826, 2.922], [13.213, 4.038, 9.803], [0.92, 8.334, 0.553]], "S": [[2.796, 13.436, 8.501], [2.066, 3.306, 5.011], [11.108, 1.139, 0.541], [7.78, 7.143, 1.279], [12.51, 8.677, 13.587], [9.603, 7.696, 11.75], [6.534, 13.122, 9.276], [9.667, 13.709, 8.455], [6.967, 12.381, 13.333], [2.093, 2.925, 1.272], [10.049, 2.594, 10.544], [9.174, 8.747, 7.471], [2.072, 8.037, 12.383], [0.649, 6.078, 0.657], [13.642, 7.868, 3.496], [6.311, 3.959, 10.581], [4.326, 4.476, 7.157], [5.067, 5.073, 0.747], [10.526, 5.988, 1.394], [12.292, 9.34, 7.949], [3.33, 12.26, 4.343], [5.463, 10.007, 10.145], [1.384, 4.383, 11.014], [10.225, 3.405, 8.641], [8.999, 10.576, 8.375], [5.537, 7.024, 4.728], [3.827, 4.636, 12.969], [1.112, 1.656, 4.282], [11.641, 12.176, 11.903], [11.589, 5.513, 11.821], [5.933, 6.989, 11.95], [8.147, 12.387, 5.497], [0.643, 2.284, 13.741], [9.384, 5.224, 9.141], [6.376, 9.736, 6.316], [0.317, 3.376, 7.758], [6.852, 13.575, 2.818], [8.918, 9.148, 3.728], [6.693, 8.882, 1.243], [0.109, 11.955, 4.444], [8.231, 9.234, 11.491], [6.317, 11.637, 2.707], [3.975, 10.485, 0.046], [6.421, 11.797, 6.394], [13.493, 8.567, 6.442], [7.062, 3.215, 2.714], [0.245, 1.218, 10.627], [5.708, 1.805, 0.146], [13.27, 6.193, 9.103], [10.407, 12.062, 3.333], [11.948, 10.374, 0.953], [7.644, 3.4, 6.272], [10.572, 10.324, 4.286], [1.544, 13.381, 1.536], [10.627, 11.175, 13.388], [1.987, 9.232, 8.963], [9.767, 1.616, 3.852], [4.295, 13.264, 11.56], [7.757, 0.647, 8.253], [10.871, 7.939, 8.367], [12.406, 5.338, 5.744], [4.423, 7.601, 8.01], [5.161, 2.395, 9.873], [2.681, 7.293, 9.122], [0.852, 11.207, 12.662], [13.559, 11.992, 9.316], [10.13, 2.859, 0.098], [3.037, 9.087, 5.089], [2.93, 6.444, 2.873], [1.551, 0.115, 6.92], [8.777, 4.745, 5.243], [4.968, 1.579, 5.794], [12.225, 3.612, 2.682]]}}, "structure_relaxed_by_dft": {"cubic_cell_side_angstrom": 13.965, "positions_angstrom": {"As": [[1.743, 2.354, 11.975], [12.414, 7.592, 5.049], [1.829, 11.837, 2.934], [6.183, 0.698, 11.241], [1.921, 12.025, 6.087], [5.62, 3.777, 5.51], [9.899, 7.873, 0.241], [8.204, 10.646, 1.957], [4.799, 12.792, 13.934], [2.76, 10.338, 12.092], [1.417, 13.388, 10.561], [5.39, 9.363, 4.453], [11.904, 1.472, 2.812], [3.17, 2.651, 7.01], [7.006, 3.646, 0.508], [2.642, 1.344, 2.747], [0.435, 5.55, 7.156], [12.015, 4.492, 0.449], [3.371, 6.954, 4.999], [9.784, 4.807, 11.681], [13.254, 10.823, 11.294], [4.293, 9.966, 8.504], [9.331, 3.74, 3.274], [6.837, 8.187, 10.364], [9.954, 12.22, 7.142], [4.814, 5.466, 11.128], [7.602, 0.481, 0.675], [0.908, 5.854, 2.863], [13.42, 4.146, 9.889], [1.075, 8.442, 0.547]], "S": [[2.769, 13.739, 8.733], [2.072, 3.458, 5.08], [11.323, 1.149, 0.578], [7.874, 7.348, 1.174], [12.774, 8.673, 0.103], [9.796, 7.731, 11.833], [6.46, 13.307, 9.431], [9.581, 0.04, 8.562], [7.093, 12.57, 13.521], [2.098, 3.044, 1.242], [10.137, 2.637, 10.72], [9.384, 8.989, 7.674], [2.165, 8.199, 12.534], [0.723, 6.203, 0.601], [0.274, 7.896, 3.693], [6.444, 3.896, 10.712], [4.348, 4.581, 7.289], [5.202, 5.066, 0.658], [10.451, 5.963, 1.323], [12.512, 9.57, 7.914], [3.439, 12.504, 4.401], [5.533, 10.045, 10.475], [1.396, 4.393, 11.092], [10.144, 3.537, 8.887], [9.006, 10.787, 8.603], [5.639, 7.121, 4.676], [3.968, 4.622, 13.089], [1.089, 1.818, 4.361], [11.896, 12.424, 12.198], [11.817, 5.537, 11.959], [6.123, 6.964, 12.14], [8.216, 12.442, 5.646], [0.574, 2.471, 0.011], [9.455, 5.385, 9.427], [6.44, 9.805, 6.498], [0.213, 3.401, 7.827], [7.047, 13.754, 2.831], [8.992, 9.376, 3.745], [6.762, 9.073, 1.143], [0.24, 12.117, 4.581], [8.415, 9.268, 11.625], [6.395, 11.853, 2.732], [3.947, 10.699, 0.072], [6.505, 11.873, 6.557], [13.766, 8.589, 6.624], [7.145, 3.31, 2.764], [0.116, 1.276, 10.79], [5.752, 1.773, 0.199], [13.536, 6.284, 9.15], [10.409, 12.296, 3.385], [12.213, 10.473, 0.961], [7.695, 3.422, 6.363], [10.701, 10.492, 4.067], [1.564, 13.688, 1.618], [10.906, 11.239, 13.546], [2.102, 9.283, 9.121], [9.895, 1.639, 3.89], [4.321, 13.411, 11.792], [7.638, 0.592, 8.31], [11.074, 8.281, 8.608], [12.53, 5.492, 5.806], [4.554, 7.767, 8.029], [5.201, 2.389, 10.055], [2.781, 7.328, 9.097], [0.855, 11.351, 12.885], [13.899, 12.1, 9.504], [10.338, 2.869, 0.152], [3.186, 9.247, 4.897], [3.087, 6.442, 2.809], [1.597, 0.101, 7.078], [8.843, 4.73, 5.31], [4.948, 1.661, 5.934], [12.462, 3.609, 2.685]]}}, "run_times": ["melt and quench on a learned NEP in LAMMPS, and an anneal on PET-MAD-S 1.6, 6 runs (97 to 103 atoms): 1,153 to 1,318 s each on 4 vCPUs (AMD EPYC).", "r²SCAN+rVV10 relaxation in VASP, 6 runs (97 to 103 atoms): 674 to 6,137 s each on 16 vCPUs (AMD EPYC, Intel Xeon).", "r²SCAN response to a field in VASP, 3 runs (97 to 103 atoms): 1,452 to 2,047 s each on 16 vCPUs (AMD EPYC).", "r²SCAN+rVV10 force constants in VASP, 2 runs (97 to 103 atoms): 491 to 764 s each on 16 vCPUs (AMD EPYC).", "r²SCAN+rVV10 elastic constants in VASP, 5 runs (97 to 103 atoms): 737 to 6,414 s each on 16 vCPUs (AMD EPYC, Intel Xeon).", "HSE06 levels in VASP, 4 runs (97 to 103 atoms): 135 to 244 s each on 16 vCPUs (AMD EPYC).", "r²SCAN optical spectrum in VASP, 4 runs (97 to 103 atoms): 376 to 727 s each on 16 vCPUs (AMD EPYC, Intel Xeon).", "r²SCAN response to a field in VASP, with no result: 79 s on 16 vCPUs (AMD EPYC).", "r²SCAN+rVV10 force constants in VASP, with no result: 205 s on 16 vCPUs (AMD EPYC).", "r²SCAN+rVV10 elastic constants in VASP, with no result: 618 s on 16 vCPUs (AMD EPYC)."]}